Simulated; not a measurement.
{"formula": "CaNiGe", "space_group": "P4/nmm", "property": "band gap", "method": {"name": "HSE06, without phonons or spin–orbit coupling", "program": "dft", "known_error": "In our tests HSE06 closed several narrow gaps, of up to 0.3 eV, and an optical one of 0.75 eV. A zero can also be false where the real crystal has a lower symmetry."}, "notes": ["The remaining notes are on the crystal's structure and ground state.", "A real form can lie above another if it is made at high pressure or temperature. DFT can also misrank two forms, as r²SCAN puts rutile above anatase, and hcp Co above bcc."], "values": {"band_gap_eV": 0.0}, "structure": {"origin_choice": 2, "cell": {"a": 4.161, "c": 6.606}, "sites": [["Ca", "2c", 0.25, 0.25, 0.3202], ["Ni", "2a", 0.75, 0.25, 0], ["Ge", "2c", 0.25, 0.25, 0.816]], "relaxed_in": "r²SCAN", "starting_structure": "a calculated one from the Materials Project"}, "ground_state": {"method": "r²SCAN", "program": "dft", "energy_above_hull_meV_per_atom": 22, "band_gap_eV": 0.0, "magnetic_order": "none"}, "notes_on_the_results": {"notes": ["The remaining notes are on the crystal's structure and ground state.", "The crystal lies 22 meV per atom above another structure of this formula, one from Alexandria in space group P2_1/c."]}, "run_times": {"this_property": ["HSE06 single point with band energies (6 atoms, 128 k-points, bands at 5 k-points): 32 s on 16 vCPUs (AMD EPYC)."]}}